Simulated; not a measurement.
{"material": "amorphous N₄₉Si₄₆B₅ at 2.811 g/cm³", "nominal_atomic_percent": {"B": 5.0, "N": 49.0, "Si": 46.0}, "how_its_cells_were_made": "Learned potentials (NEPs) cooled 6 melts of about 100 atoms (starting temperature 4300 to 4900 K) at 9.5 to 42 K/ps, at the stated density. Of several coolings of each, the amorphous one of lowest energy was annealed by the learned potential PET-MAD. The amorphous ones were 3 from NEP89 and 3 from the NEP fitted to PBEsol. VASP, in r²SCAN+rVV10 without spin, then relaxed each glass's atoms at 0 K. Springs hindered gas molecules from forming while it was hot. The density is an input. So fast a quench leaves far more dangling bonds than a real film has, and the composition may really crystallise or unmix.", "cell": "Number 4 of 6. One cell's values scatter about the glass's.", "atoms_in_the_cell": {"B": 5, "N": 49, "Si": 46}, "structure": {"method": "A learned potential's quench, last relaxed in r²SCAN+rVV10 by our DFT code.", "cubic_cell_side_angstrom": 10.628, "positions_angstrom": {"B": [[8.98, 0.83, 2.2], [0.43, 9.86, 6.7], [1.78, 1.2, 10.12], [9.4, 6.83, 8.92], [0.03, 3.86, 10.13]], "N": [[8.94, 5.0, 4.92], [1.65, 6.63, 9.37], [1.09, 0.88, 0.72], [8.57, 2.05, 5.37], [3.29, 1.29, 4.77], [0.69, 3.83, 0.82], [7.98, 9.82, 4.44], [0.81, 4.03, 8.9], [5.06, 0.28, 7.76], [7.37, 8.72, 1.81], [8.94, 7.45, 3.5], [6.59, 6.31, 5.4], [1.07, 8.98, 0.12], [5.85, 4.95, 7.63], [2.98, 0.52, 9.75], [9.57, 2.04, 1.78], [3.87, 6.43, 5.88], [4.79, 2.78, 9.1], [6.79, 9.27, 9.51], [9.65, 10.16, 2.14], [5.5, 0.1, 1.17], [3.05, 4.66, 7.6], [5.33, 7.82, 0.83], [4.32, 5.57, 9.88], [7.61, 1.06, 2.76], [7.21, 9.95, 6.91], [8.02, 6.44, 8.81], [7.44, 1.55, 8.84], [1.02, 6.22, 6.7], [1.59, 2.19, 2.94], [2.25, 4.52, 4.61], [8.36, 4.48, 2.13], [0.79, 2.16, 5.5], [4.74, 3.7, 5.47], [5.94, 1.0, 5.08], [6.91, 2.57, 0.67], [0.44, 8.72, 7.57], [1.58, 9.81, 3.08], [5.18, 2.48, 2.92], [0.27, 6.56, 1.21], [10.24, 1.79, 7.87], [9.3, 3.36, 10.08], [8.98, 7.71, 6.15], [2.62, 2.02, 7.55], [8.48, 3.87, 7.53], [9.91, 10.4, 6.1], [5.02, 8.83, 5.45], [3.19, 7.3, 3.3], [1.78, 10.34, 6.53]], "Si": [[5.77, 6.36, 10.47], [4.64, 4.02, 2.05], [3.4, 4.73, 5.89], [2.87, 6.22, 10.56], [3.01, 5.43, 3.2], [6.56, 7.59, 8.7], [0.61, 2.29, 1.56], [4.6, 8.41, 3.74], [8.88, 2.54, 8.57], [2.54, 0.75, 3.26], [10.31, 7.23, 7.2], [6.73, 0.01, 8.41], [1.57, 5.38, 8.14], [5.64, 10.31, 6.18], [6.73, 5.26, 1.88], [8.29, 6.62, 4.98], [10.0, 1.47, 6.16], [5.38, 7.29, 6.28], [10.48, 6.77, 2.89], [9.72, 4.65, 3.4], [4.45, 4.44, 8.56], [1.18, 2.35, 8.53], [7.37, 4.8, 8.5], [0.32, 7.4, 10.3], [2.2, 8.96, 7.57], [3.91, 1.37, 8.51], [0.68, 10.01, 1.5], [8.55, 9.07, 2.98], [6.45, 2.8, 9.65], [7.54, 0.88, 4.45], [6.14, 4.63, 5.91], [2.64, 9.42, 9.79], [3.58, 8.23, 0.82], [1.67, 8.14, 3.79], [8.55, 9.38, 5.99], [2.33, 7.3, 6.04], [4.79, 2.18, 4.57], [6.36, 9.31, 0.57], [8.18, 3.7, 5.83], [4.09, 10.14, 2.11], [6.28, 7.47, 2.4], [8.51, 3.16, 1.03], [1.05, 3.29, 4.2], [6.22, 1.54, 1.88], [1.51, 5.26, 1.4], [2.19, 1.29, 6.07]]}}, "density": {"method": "It's an input.", "g_per_cm3": 2.81}, "pressure": {"method": "The static pressure at that density, in r²SCAN+rVV10 by our DFT code.", "known_error": "It was within 1.5 GPa of VASP's in 19 films. It depends on the quench, and isn't a prediction of a deposited film's stress.", "gpa": -1.8}, "thermal_conductivity": {"method": "Calculated by the harmonic theory of Allen and Feldman, in r²SCAN+rVV10 without spin, by our plane-wave PAW DFT code. That relaxed the cell's atoms again at its volume, to 0.003 eV/Å, and found its force constants by perturbation theory, at 500 eV and the k-point (¼, ¼, ¼). They were interpolated to 4×4×4 wavevectors, with the long-ranged forces of the Born charges. A mode's diffusivity sums its couplings to the others by the heat flux, and we gave that sum's delta function a Gaussian's standard deviation of 1.7 meV, which is four spacings of the lower half of the modes. The modes have Bose–Einstein statistics, and the structure is frozen at every temperature. Anharmonicity, the long free paths of sound waves, any electrons' heat and a film's interfaces are left out.", "known_error": "It failed its check, and can read far too low. For 17 films of silicon nitride, silicon and carbon at room temperature, it gave a median 0.7 of the measured value, and 0.4 to 1.0 for eight in ten. It told them apart no better than one constant does. Hydrogenated silicon came out at a third of the measured value, and a bulk diamond-like carbon at under a tenth. Three carbon films read 0.8 to 1.5 at room temperature, and 0.4 to 0.9 at 100 K.", "cautions": ["Some of these results are doubtful; see the notes after them."], "at_300_k_w_per_m_k": 1.26, "along_x_y_and_z_at_300_k_w_per_m_k": [1.27, 1.28, 1.23], "by_temperature_w_per_m_k": {"100 K": 0.505, "150 K": 0.791, "200 K": 1.0, "250 K": 1.15, "300 K": 1.26, "400 K": 1.4, "500 K": 1.48, "600 K": 1.53}, "notes_on_the_results": {"cautions": ["In this cell, halving or doubling the Gaussian changes the value at 300 K by 11%.", "In this cell, halving or doubling the Gaussian changes the value at 100 K by 25%."]}}, "dielectric_response": {"method": "Perturbation theory in r²SCAN+rVV10 by our DFT code, on a shifted 2×2×2 mesh, with the ions' part from the harmonic modes at Γ. One soft mode can dominate that part in a cell.", "known_error": "These weren't checked against measurements, and defect levels in a quenched cell's gap can inflate them. In 16 cells the electronic constant was a median 7% above that of a method in VASP, and the static one 11%.", "electronic_dielectric_constant": 5.78, "static_dielectric_constant": 9.67, "mean_born_charges_e": {"B": 1.76, "N": -2.71, "Si": 2.69}}, "run_times": ["r²SCAN+rVV10 relaxation, perturbation theory with a field and Allen–Feldman sums in our DFT code (100 atoms): 663 s on 16 vCPUs (AMD EPYC)."]}